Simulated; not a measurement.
{"formula": "Tl3Tb2DySe6", "space_group": "C2/m", "property": "effective masses", "method": {"name": "r²SCAN+rVV10 without spin–orbit coupling or phonons, as the bare bands' conductivity masses, averaged over each edge's carriers at 300 K", "program": "Our DFT code and BoltzTraP2 26.3.1", "known_error": "We have no test with 4f electrons in the core, and in our tests against HSE06 with spin–orbit coupling, r²SCAN's mean masses were 8% off for the electrons of 12 semiconductors and 13% off for the holes of nine, which were mostly too light."}, "notes": ["A carrier's mass is the harmonic mean over directions.", "The distance to the next band is the least at one k-point, among the states within 0.1 eV of the edge.", "Spin–orbit coupling on its heavy atoms can change the masses markedly.", "Real 4f levels, which are left out, can lie within the gap, and then take the place of a band edge.", "Coordinates of k are in the reciprocal axes of the conventional cell.", "The remaining notes are on the crystal's structure and ground state.", "Tb and Dy are calculated as trivalent, with their 4f electrons held in the core, so those moments and levels are left out. Their PAW files are pslibrary's, regenerated with an added f projector that was set by agreement with VASP.", "The gap in r²SCAN+rVV10 is typically 20 to 30% too narrow, by our tests.", "The ground state's values with spin–orbit coupling are our DFT code's without it, plus the changes that VASP finds in r²SCAN, since our DFT code can't add it with our PAW files that hold 4f electrons in the core."], "values": {"electron_mass_mₑ": 0.71, "electron_masses_by_direction_mₑ": {"along a": 0.49, "along b": 0.51, "normal to the ab plane": 4.8}, "electron_density_of_states_mass_mₑ": 3.4, "effective_density_of_conduction_states_at_300_K_per_cm3": 1.6e+20, "conduction_bottom_at": "near k = (0.53, 0.41, −0.44)", "distance_to_the_next_conduction_band_eV": 0.06, "hole_mass_mₑ": 0.28, "hole_masses_by_direction_mₑ": {"normal to the ab plane": 0.16, "along b": 0.44, "along a": 0.44}, "hole_density_of_states_mass_mₑ": 0.3, "effective_density_of_valence_states_at_300_K_per_cm3": 4.2e+18, "valence_top_at": "zone-boundary point k = (0, 0, 0.5)", "distance_to_the_next_valence_band_eV": 1.01}, "structure": {"cell": {"a": 7.171, "b": 12.421, "c": 8.055, "beta": 107.26}, "sites": [["Tl", "2a", 0, 0, 0], ["Tl", "4g", 0, 0.333, 0], ["Tb", "4h", 0, 0.1666, 0.5], ["Dy", "2d", 0, 0.5, 0.5], ["Se", "4i", 0.2368, 0, 0.7069], ["Se", "8j", 0.2347, 0.334, 0.7064]], "relaxed_in": "r²SCAN+rVV10", "starting_structure": "a calculated one from the Alexandria database"}, "ground_state": {"method": "r²SCAN+rVV10", "program": "our DFT code", "energy_above_hull_meV_per_atom": 0, "magnetic_order_without_4f_moments": "none"}, "run_times": {"this_property": ["Our DFT code, r²SCAN+rVV10 single point with band energies, 6 runs (12 atoms, 30 k-points): from 13 s (bands at 55 k-points) to 70 s (bands at 263 k-points) on 16 vCPUs, summing to 3.8 min.", "Our DFT code, r²SCAN+rVV10 single point with band energies (12 atoms, 30 k-points, bands at 1 k-point): 18 s on 4 vCPUs (Intel Xeon).", "BoltzTraP2, band interpolation and Boltzmann transport (12 atoms, 5 bands, 689 irreducible k-points): 31 s on 4 vCPUs (AMD EPYC).", "Together these used 63 vCPU-minutes."]}}